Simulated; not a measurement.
{"formula": "Mn5O9F", "space_group": "P1", "property": "band gap", "method": {"name": "HSE06, without phonons or spin–orbit coupling", "program": "dft", "known_error": "In our tests on 44 magnetic insulators of 3d metals, HSE06 missed the measured gap, mostly an edge of absorption, by 0.7 eV on average, and was usually too wide."}, "notes": ["The least direct gap is taken within one spin.", "HSE06's band edges were sought on its k-mesh, at points where the ground state's bands lie at or near their edges, and where its own levels pointed to a narrower gap. So a place that symmetry doesn't fix is usually taken from those bands, and is only rough.", "Coordinates of k are in the reciprocal axes of the conventional cell.", "The remaining notes are on the crystal's structure and ground state.", "r²SCAN+U+rVV10 can choose the wrong magnetic order, or give one to a crystal that really has none."], "caution": "The crystal's structure or ground state is in some doubt; see the notes after the results.", "values": {"band_gap_eV": 2.18, "gap_type": "indirect", "valence_top_at": "zone-boundary point k = (0.5, 0, 0.5)", "conduction_bottom_at": "near k = (0.25, 0.36, 0.64)", "least_direct_gap_eV": 2.31, "least_direct_gap_at": "near k = (0.35, 0.35, 0.75)", "sizes_of_the_largest_moments_within_atomic_spheres_μB": {"Mn": 3.31}}, "structure": {"cell": {"a": 4.676, "b": 5.007, "c": 7.682, "alpha": 71.97, "beta": 70.06, "gamma": 79.68}, "sites": [["Mn", "1a", 0, 0, 0], ["Mn", "1a", 0.0001, 0.415, 0.2083], ["Mn", "1a", 0.978, 0.7953, 0.4211], ["Mn", "1a", 0.9912, 0.1969, 0.6113], ["Mn", "1a", 0.9964, 0.5902, 0.8116], ["O", "1a", 0.2009, 0.8408, 0.5757], ["O", "1a", 0.2033, 0.4463, 0.3755], ["O", "1a", 0.2137, 0.243, 0.767], ["O", "1a", 0.216, 0.655, 0.9678], ["O", "1a", 0.7642, 0.5153, 0.6809], ["O", "1a", 0.7825, 0.942, 0.8567], ["O", "1a", 0.7891, 0.1598, 0.4416], ["O", "1a", 0.7928, 0.3446, 0.0533], ["O", "1a", 0.7916, 0.7558, 0.2417], ["F", "1a", 0.2488, 0.0773, 0.1399]], "relaxed_in": "r²SCAN+U+rVV10 (U = 1.7 eV on Mn)", "starting_structure": "a calculated one from the Materials Project"}, "ground_state": {"method": "r²SCAN+U+rVV10", "program": "dft", "energy_above_hull_meV_per_atom": 124, "band_gap_eV": 0.86, "magnetic_order": "ferromagnetic", "kind_of_order_is_decided_in_this_method": false}, "notes_on_the_results": {"notes": ["Both edges belong to the majority spin.", "The remaining notes are on the crystal's structure and ground state.", "The magnetic order is undecided, since the lowest states are too close to rank with confidence.", "The gap depends on the order: in r²SCAN+U+rVV10 and on the same k-points, another state, with opposed spins and no net moment, has a gap that is 0.28 eV wider."]}, "run_times": {"this_property": ["HSE06 single point with band energies (15 atoms, 60 k-points, bands at 9 k-points, spin-polarised): 72 s on 16 vCPUs (AMD EPYC)."]}}